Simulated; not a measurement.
{"formula": "Ba3Ga3N5", "space_group": "P-1", "property": "band gap", "method": {"name": "HSE06, without phonons or spin–orbit coupling, but for the values that name the coupling", "program": "dft", "known_error": "In our tests on 150 semiconductors to which it gave 1 to 4 eV, HSE06 missed the measured gap by 0.3 eV on average, and was up to about 1 eV too narrow in ionic ones."}, "notes": ["Coordinates of k are in the reciprocal axes of the conventional cell."], "values": {"band_gap_eV": 2.33, "gap_type": "indirect", "valence_top_at": "zone-boundary point k = (0, 0.5, −0.5)", "conduction_bottom_at": "Γ", "least_direct_gap_eV": 2.43, "least_direct_gap_at": "Γ", "band_gap_with_spin_orbit_eV": 2.33}, "structure": {"cell": {"a": 6.045, "b": 7.589, "c": 8.92, "alpha": 108.66, "beta": 101.88, "gamma": 95.68}, "sites": [["Ba", "2i", 0.1565, 0.1618, 0.211], ["Ba", "2i", 0.1702, 0.3592, 0.8756], ["Ba", "2i", 0.3155, 0.9182, 0.6095], ["Ga", "2i", 0.207, 0.466, 0.5742], ["Ga", "2i", 0.3887, 0.6137, 0.287], ["Ga", "2i", 0.4122, 0.8184, 0.9765], ["N", "2i", 0.123, 0.5503, 0.3868], ["N", "2i", 0.2755, 0.722, 0.1225], ["N", "2i", 0.2763, 0.0221, 0.9175], ["N", "2i", 0.3325, 0.2331, 0.5395], ["N", "2i", 0.4443, 0.611, 0.7782]], "relaxed_in": "r²SCAN", "starting_structure": "a guess, made by putting other elements into another crystal's structure, and relaxing or resizing it with learned potentials"}, "ground_state": {"method": "r²SCAN", "program": "dft", "energy_above_hull_meV_per_atom": 26, "band_gap_eV": 1.68, "magnetic_order": "none"}, "notes_on_the_results": {"notes": ["Spin–orbit coupling doesn't change the gap in r²SCAN on this structure, and so is taken not to change HSE06's.", "The remaining notes are on the crystal's structure and ground state.", "Another structure of this formula, a measured one (COD 4001634) in space group C2/c, lies 18 meV per atom below the crystal."]}, "run_times": {"this_property": ["HSE06 single point with band energies (22 atoms, 30 k-points, bands at 8 k-points): 45 s on 16 vCPUs (Intel Xeon).", "r²SCAN+SOC single point with band energies (22 atoms, 30 k-points, with a search for the band edges over many further k-points): 22 s on 16 vCPUs (AMD EPYC).", "Together these used 18 vCPU-minutes.", "Of these, the runs added for a study of the band edges with spin–orbit coupling (methods run: r²SCAN+SOC) used 5.9 vCPU-minutes.", "A calculation may also rest on runs that weren't added for it."]}}